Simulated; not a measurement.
{"series": "Knocking atoms off bare amorphous InGaZnO₄, then modified (O replaced by 2 Cl: 1 in the cell, or 0.9 per nm²), along the normal", "what_changes": "the kicked atoms", "about": "These values are gathered from the members' own records, and the series may have further members that aren't given here. A pair of members is compared in the methods that have both. The methods disagree on it if two put it in opposite orders, each by more than any stated margin, and it's otherwise too close to tell if one is within that margin. Signs are counted likewise. A percentage is null where the mean size is within the margin. Agreement between methods doesn't show that they're right.", "quantities": [{"quantity": "the least kick that takes it off, in eV", "methods_and_checks": ["Molecular dynamics in r²SCAN in VASP, on few k-points, with each threshold found to within 3%. Where surfaces are compared, each has one site, chosen for its few bonds to the host, and beside a foreign atom if any is. It needn't be the easiest site. A group's atoms all get the same velocity, and the threshold for a recoil of just one of them could be quite different. A sample was searched again in other functionals. Three thresholds in r²SCAN were checked against electron-beam damage. A threshold's largest part is the energy to free an atom, which was checked by 24 elements' cohesive energies, without zero-point or spin–orbit terms. In r²SCAN those are a mean of 0.36 eV (6%) off, and the differences between elements 0.51 eV (25%), of which 94% have the right sign. The three thresholds meet the marks that were set beforehand, and those differences miss theirs, of 20%. Neither check has a surface of this sort, so it's unchecked."], "members": [{"member": "Cl from atom 92, with 3 bonds to Zn", "r²SCAN": 7.18}, {"member": "ZnCl from atom 80, with 4 bonds to Cl, O and Zn", "note": "After a weaker kick it comes back while moving fast sideways, and might then bounce off.", "r²SCAN": 11.5}]}, {"quantity": "the frozen removal energy, in eV", "methods_and_checks": ["In VASP, on few k-points. The energy to take the kicked atoms far away with every atom frozen, theirs and the slab's, as single points on the r²SCAN structure. The slab and the free atoms are each neutral, and each the lowest that a few starting spins led to. The other methods start from r²SCAN's electronic states, and only rVV10 has long-range dispersion. Nothing relaxes, so it's more than a desorption energy. It can't be measured."], "members": [{"member": "Cl from atom 92, with 3 bonds to Zn", "r²SCAN": 5.05, "r²SCAN+rVV10": 5.18, "PBEsol": 5.04, "RPBE": 4.37, "HSE06": 4.99}, {"member": "ZnCl from atom 80, with 4 bonds to Cl, O and Zn", "r²SCAN": 6.66, "r²SCAN+rVV10": 6.96, "PBEsol": 6.46, "RPBE": 4.95, "HSE06": 6.51}], "agreement": {"margin": 0.1, "all methods": {"on_each_member's_sign": {"agree": 2, "disagree": 0}, "on_each_pair's_order": {"agree": 1, "disagree": 0}}, "r²SCAN+rVV10 against r²SCAN": {"on_each_member's_sign": {"agree": 2, "disagree": 0}, "on_each_pair's_order": {"agree": 1, "disagree": 0}, "mean_difference": 0.215, "mean_absolute_difference_as_percent_of_the_mean_size": 3.7, "mean_absolute_difference_in_changes_between_members_as_percent_of_their_mean_size": 10.6}, "PBEsol against r²SCAN": {"on_each_member's_sign": {"agree": 2, "disagree": 0}, "on_each_pair's_order": {"agree": 1, "disagree": 0}, "mean_difference": -0.105, "mean_absolute_difference_as_percent_of_the_mean_size": 1.8, "mean_absolute_difference_in_changes_between_members_as_percent_of_their_mean_size": 11.8}, "RPBE against r²SCAN": {"on_each_member's_sign": {"agree": 2, "disagree": 0}, "on_each_pair's_order": {"agree": 1, "disagree": 0}, "mean_difference": -1.19, "mean_absolute_difference_as_percent_of_the_mean_size": 20.4, "mean_absolute_difference_in_changes_between_members_as_percent_of_their_mean_size": 64.0}, "HSE06 against r²SCAN": {"on_each_member's_sign": {"agree": 2, "disagree": 0}, "on_each_pair's_order": {"agree": 1, "disagree": 0}, "mean_difference": -0.105, "mean_absolute_difference_as_percent_of_the_mean_size": 1.8, "mean_absolute_difference_in_changes_between_members_as_percent_of_their_mean_size": 5.6}}}]}